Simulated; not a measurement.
{"formula": "LaAl2", "space_group": "Fd-3m", "property": "relaxed structure and ground state", "method": {"name": "RPBE", "program": "dft", "in_general": "The crystal is relaxed with density functional theory in a plane-wave PAW code, using RPBE, a GGA functional, with spin. DFT starts from a learned potential's guess (PET-MAD or PET-OMat) where that lies near the starting structure, and from the starting structure too where the guess goes far. A few collinear magnetic orders are tried wherever a moment survives, and the relaxation keeps the starting symmetry unless such an order lowers it. All this is at 0 K, for perfectly ordered crystals, without zero-point energy, spin–orbit coupling, a Hubbard U or long-range dispersion forces."}, "structure": {"origin_choice": 2, "cell": {"a": 8.213}, "sites": [["La", "8a", 0.125, 0.125, 0.125], ["Al", "16d", 0.5, 0.5, 0.5]], "relaxed_in": "RPBE", "starting_structure": "a calculated one from the Materials Project", "before_relaxation": {"space_group": "Fd-3m", "origin_choice": 2, "cell": {"a": 8.129}, "sites": [["La", "8a", 0.125, 0.125, 0.125], ["Al", "16d", 0.5, 0.5, 0.5]]}}, "values": {"volume_Å3_per_atom": 23.08, "density_g_per_cm3": 4.63, "formation_energy_eV_per_atom": -0.491, "band_gap_eV": 0.0, "magnetic_order": "none"}, "notes_on_the_results": {"notes": ["Relaxed LaAl₂: space group Fd-3m, 6 atoms in the primitive cell, 23.08 Å³ per atom, 4.63 g/cm³", "Neighbours: La has 12 Al at 3.40 Å and 4 La at 3.56 Å. Al has 6 Al at 2.90 Å and 6 La at 3.40 Å [icosahedron].", "Formation energy: −0.491 eV per atom, from double hcp La (space group P6_3/mmc) and fcc Al (space group Fm-3m).", "Magnetism: no moments. No lower state came from starting with parallel or opposed spins.", "Band gap (RPBE): none, so it is a metal. The density of states at the Fermi level, averaged over about 0.1 eV, is 0.71 per eV per atom."]}, "run_times": {"this_calculation": ["RPBE single point, 14 runs: from 4 s (6 atoms, 4×4×4 k-mesh, spin-polarised) to 12 s (12 atoms, 108 k-points, spin-polarised, light settings) on 4 vCPUs, summing to 98 s.", "RPBE relaxation (6 atoms, 7×7×7 k-mesh, 4 steps): 4 s on 4 vCPUs (Intel Xeon).", "RPBE single point with band energies (6 atoms, 7×7×7 k-mesh, bands at 72 k-points): 6 s on 4 vCPUs (Intel Xeon).", "Together these used 7.2 vCPU-minutes."]}}